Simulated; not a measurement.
{"conductor": "Al3Sc (L12)", "boundary": "Σ3 (112)[1-10] symmetric tilt boundary", "disorientation_deg": 60.0, "guest": "P in place of Sc", "series": ["The resistance that guests add to the Σ3 (112)[1-10] symmetric tilt boundary of Al3Sc (L12)", "The resistance that P adds to conductors' grain boundaries"], "method": "Landauer transmission at zero bias between two semi-infinite perfect crystals, from plane-wave PAW DFT in our DFT code, in r²SCAN, PBEsol and LAK (the meta-GGA of Lebeda, Aschebrock and Kümmel), all on one structure. The junction's potential comes from a slab of 236 atoms, with about 15 Å or more of each crystal, k-points that span 38 Å or more, a Gaussian smearing of 0.1 eV and no search for lower electronic states. Each crystal's potential comes from a bulk run of its own. The plane waves fade out smoothly around 330 eV in r²SCAN, 300 eV in PBEsol and 570 eV in LAK. The conductance per area, G, is averaged over the electrons' energies at 300 K, with the atoms at rest, and is summed over 488 inequivalent k-points in r²SCAN, which the program refined. With G₁ and G₂ the perfect crystals' ballistic conductances, the specific resistance is 1/G − (1/G₁ + 1/G₂)/2, a formula that takes the arriving electrons' directions to be randomised. 1 fΩ m² is 10⁻¹⁵ Ω m². Those sizes and methods are of the cell with 1.22 guests per nm². The clean boundary has the same cutoffs, in its own repeat.", "structure_found_by": "The clean boundary is flat, ordered and at 0 K. 9,263 trials on interatomic potentials, ranked by the learned potential PET-MAD, proposed its forms, at the crystal's own composition. r²SCAN relaxed the best in a periodic bicrystal, whose boundaries are about 13 Å apart, and this is the lowest that ended soundly, or the simplest that ties with it. It was then set between two perfect crystals at r²SCAN's lattice, which were held at the offset of that bicrystal's grains, and r²SCAN relaxed the 19 Å between them again, in a slab with about 7 Å or more of each. At 0.61 guests per nm², a learned potential proposed the guest's sites, r²SCAN relaxed 6 of them, and the lowest sound one was taken. Each denser cell starts from that site in a smaller repeat, with no new search, so it needn't be the lowest form at its coverage, and whether it would form wasn't calculated. Every cell was relaxed as a bicrystal with guests at one of its two boundaries, whose grains could part and slide, and then between perfect crystals as the clean one was. The guests are an ordered array, and not a random one. The dilute guest had no moment over 0.1 μB, so no cell has spin.", "tests": "On 15 ordered grain boundaries in 11 conductors, 25 Å of each crystal in the slab changed the resistance by at most 0.5%. Relaxing a region about 10 Å thicker around each of those boundaries changed its resistance by at most 2%. As a second code, SIESTA with TBtrans repeated 200 of our smaller ordered boundaries in PBEsol, on the same structures and by the same formula. Of those, 95 had a guest, and 183 were drawn at random. It gave no result on 2 more. Our DFT code's whole resistance differed from SIESTA's by a median 1.3%, and by at most 20%. In seven null tests, in which the guest was the host's own atom in a shaken supercell, the resistance came within 1.5% of the clean boundary's, and our margin for a real change is twice that. Without the refined run, what the guests add in the main method moved by a median 0.2% of the clean boundary's resistance, and by at most 3%, in 51 cells of 19 cases. A null test at copper's coherent twin was then 3.6% off, so without that run the margin is 7% at a boundary that reflects under a tenth.", "lab_check": "We found no usable measurement of what a known amount of an impurity adds to a boundary's resistance. On elemental metals' clean boundaries this method missed its lab check, as in earlier studies, since real polycrystals resisted up to several times as much.", "the_dilute_site": {"about": "In r²SCAN, PBEsol and RPBE, on r²SCAN's structures, scaled to each method's lattice, at a fixed length and at 0 K. A negative energy favours the boundary over the guest's lowest such site in the bulk. In 20 tests, twice the area moved such an energy by about 0.04 eV on average (3 to 6% of the mean size), and by 0.2 eV at most. The lab check above isn't of these energies.", "sort": "in place of Sc", "distance_from_the_boundary's_plane_A": 1.22, "segregation_energy_eV": {"r²SCAN": -2.06, "PBEsol": -1.98, "RPBE": -1.7}}, "by_coverage": [{"guests_per_nm2": 0.61, "guests'_spacing_along_their_rows_and_between_those_A": [13.6, 12.1], "doubts": ["Some of these results are doubtful; see the notes after them."], "results": {"r²SCAN": {"specific_resistance_fOhm_m2": 1.81, "conductance_per_fOhm_m2": 0.2784, "perfect_crystal's_ballistic_conductance_per_fOhm_m2": 0.562, "percent_of_channels_reflected": 50.5, "program's_estimate_of_the_k_sum's_error_in_the_conductance_percent": 0.7}, "PBEsol": {"specific_resistance_fOhm_m2": 1.77, "conductance_per_fOhm_m2": 0.2822, "perfect_crystal's_ballistic_conductance_per_fOhm_m2": 0.564, "percent_of_channels_reflected": 50.0, "program's_estimate_of_the_k_sum's_error_in_the_conductance_percent": 0.8}, "LAK": {"specific_resistance_fOhm_m2": 1.82, "conductance_per_fOhm_m2": 0.2776, "perfect_crystal's_ballistic_conductance_per_fOhm_m2": 0.561, "percent_of_channels_reflected": 50.5, "program's_estimate_of_the_k_sum's_error_in_the_conductance_percent": 0.7}}, "clean_boundary's_specific_resistance_fOhm_m2": {"r²SCAN": 1.78, "PBEsol": 1.74, "LAK": 1.77}, "added_resistance_fOhm_m2": {"r²SCAN": 0.03, "PBEsol": 0.04, "LAK": 0.05}, "added_as_percent_of_the_clean": {"r²SCAN": 2, "PBEsol": 2, "LAK": 3}, "agreement": "The change is within our margin of 3% in every method.", "in_r²SCAN": {"guest's_neighbours_within_1.25_times_its_shortest_bonds_A": {"Sc": [2.7, 2.76, 2.76], "Al": [2.74, 2.74, 2.79, 2.79, 2.96, 2.97]}, "widening_over_the_clean_boundary_A": 0.01, "grains'_slide_from_the_start_A": 0.02, "largest_change_in_a_distance_under_3.5_A_from_the_start_A": 0.02, "guest's_Bader_charge_e": -1.72}, "notes_on_the_results": {"doubts": ["In r²SCAN and PBEsol and LAK this cell or the clean one lacks the second, refined self-consistent run, so their difference is less sure.", "In the transmission's longer slab r²SCAN leaves a force of 0.11 eV/Å on a relaxed atom."]}}, {"guests_per_nm2": 1.22, "guests'_spacing_along_their_rows_and_between_those_A": [7.1, 11.6], "doubts": ["Some of these results are doubtful; see the notes after them."], "results": {"r²SCAN": {"specific_resistance_fOhm_m2": 1.79, "conductance_per_fOhm_m2": 0.2803, "perfect_crystal's_ballistic_conductance_per_fOhm_m2": 0.562, "percent_of_channels_reflected": 50.1, "program's_estimate_of_the_k_sum's_error_in_the_conductance_percent": 0.8}, "PBEsol": {"specific_resistance_fOhm_m2": 1.74, "conductance_per_fOhm_m2": 0.2851, "perfect_crystal's_ballistic_conductance_per_fOhm_m2": 0.565, "percent_of_channels_reflected": 49.5, "program's_estimate_of_the_k_sum's_error_in_the_conductance_percent": 0.9}, "LAK": {"specific_resistance_fOhm_m2": 1.81, "conductance_per_fOhm_m2": 0.2786, "perfect_crystal's_ballistic_conductance_per_fOhm_m2": 0.561, "percent_of_channels_reflected": 50.3, "program's_estimate_of_the_k_sum's_error_in_the_conductance_percent": 0.8}}, "clean_boundary's_specific_resistance_fOhm_m2": {"r²SCAN": 1.78, "PBEsol": 1.74, "LAK": 1.77}, "added_resistance_fOhm_m2": {"r²SCAN": 0.01, "PBEsol": 0.0, "LAK": 0.03}, "added_as_percent_of_the_clean": {"r²SCAN": 1, "PBEsol": 0, "LAK": 2}, "agreement": "The change is within our margin of 3% in every method.", "in_r²SCAN": {"guest's_neighbours_within_1.25_times_its_shortest_bonds_A": {"Sc": [2.72, 2.79, 2.79], "Al": [2.72, 2.72, 2.82, 2.82, 2.9, 2.9]}, "widening_over_the_clean_boundary_A": 0.02, "grains'_slide_from_the_start_A": 0.09, "largest_change_in_a_distance_under_3.5_A_from_the_start_A": 0.15, "guest's_Bader_charge_e": -1.74}, "notes_on_the_results": {"doubts": ["In r²SCAN and PBEsol and LAK this cell or the clean one lacks the second, refined self-consistent run, so their difference is less sure.", "In the transmission's longer slab r²SCAN leaves a force of 0.10 eV/Å on a relaxed atom."]}}], "the_boundary": {"about": "In r²SCAN, for the clean boundary in the periodic bicrystal. A bond joins unlike atoms within 3.61 Å. An atom is disturbed if its neighbours lie, as a root mean square, over a tenth of the shortest bond from their places in either grain.", "lattice_constants_A": [4.087, 4.087, 4.087], "energy_J_m2": 0.94, "excess_volume_A3_per_A2": 0.29, "repeat's_area_A2": 81.8, "the_boundary's_plane_is": "no mirror or glide plane", "disturbed_atoms_per_nm2": 31.8, "net_bonds_missing_per_nm2": 4.9, "shortest_distances_A": {"bicrystal": {"Al–Al": 2.67, "Al–Sc": 2.76, "Sc–Sc": 3.05}, "bulk": {"Al–Al": 2.89, "Al–Sc": 2.89, "Sc–Sc": 4.09}}}, "structure_at_1.22_guests_per_nm2": {"guest's_place_among_the_atoms_between_counted_from_0": 51, "repeat_in_the_plane_A": [[11.5587, 0.0, 0.0], [0.0, 7.0782, 0.0]], "lower_crystal": {"fills_the_heights_below_A": 3.113, "vectors_A": [[5.7793, 0.0, 0.0], [0.0, 7.0782, 0.0], [-2.8897, 2.3594, 1.6684]], "atoms_A": [["Sc", 5.78, 2.247, 6.033], ["Al", 4.335, 2.247, 8.536], ["Al", 7.224, 2.247, 8.536], ["Al", 5.78, 4.607, 7.701]]}, "atoms_between_A": [["Al", 1.45, 2.252, 3.528], ["Al", 4.33, 2.251, 3.527], ["Al", 7.229, 2.251, 3.527], ["Al", 10.109, 2.252, 3.528], ["Al", 0.0, 6.957, 4.374], ["Al", 5.78, 6.957, 4.371], ["Sc", 8.67, 6.961, 4.36], ["Sc", 2.89, 6.961, 4.36], ["Al", 10.118, 4.613, 5.217], ["Al", 1.441, 4.613, 5.217], ["Al", 4.337, 4.609, 5.214], ["Al", 7.222, 4.609, 5.214], ["Al", 8.671, 2.252, 6.013], ["Al", 2.888, 2.252, 6.013], ["Sc", 5.78, 2.242, 6.024], ["Sc", 0.0, 2.25, 6.024], ["Al", 4.33, 6.947, 6.872], ["Al", 7.23, 6.947, 6.872], ["Al", 10.113, 6.951, 6.876], ["Al", 1.446, 6.951, 6.876], ["Al", 5.78, 4.597, 7.743], ["Al", 0.0, 4.612, 7.761], ["Sc", 2.896, 4.606, 7.771], ["Sc", 8.663, 4.606, 7.771], ["Al", 10.113, 2.233, 8.474], ["Al", 1.446, 2.233, 8.474], ["Al", 7.226, 2.222, 8.476], ["Al", 4.333, 2.222, 8.476], ["Sc", 5.78, 6.952, 9.365], ["Sc", 0.0, 6.975, 9.387], ["Al", 8.664, 6.945, 9.405], ["Al", 2.895, 6.945, 9.405], ["Al", 1.454, 4.703, 10.468], ["Al", 10.105, 4.703, 10.468], ["Al", 7.226, 4.681, 10.508], ["Al", 4.333, 4.681, 10.509], ["Sc", 8.674, 2.292, 10.83], ["Sc", 2.885, 2.292, 10.83], ["Al", 0.0, 2.322, 10.893], ["Al", 5.78, 2.27, 10.893], ["Al", 1.498, 7.061, 11.921], ["Al", 10.061, 7.061, 11.921], ["Al", 4.311, 7.033, 11.929], ["Al", 7.248, 7.032, 11.929], ["Al", 7.195, 2.583, 13.138], ["Al", 4.364, 2.583, 13.138], ["Al", 10.163, 2.499, 13.157], ["Al", 1.396, 2.499, 13.157], ["Al", 5.779, 5.068, 13.649], ["Sc", 8.801, 4.958, 13.685], ["Sc", 2.757, 4.958, 13.685], ["P", 0.0, 4.789, 14.042], ["Al", 10.176, 0.189, 14.654], ["Al", 1.382, 0.19, 14.654], ["Al", 4.366, 0.217, 14.654], ["Al", 7.193, 0.217, 14.654], ["Al", 2.893, 2.588, 15.528], ["Al", 8.665, 2.588, 15.528], ["Sc", 5.779, 2.609, 15.564], ["Sc", 0.0, 2.56, 15.599], ["Al", 4.338, 4.966, 16.265], ["Al", 7.22, 4.966, 16.265], ["Al", 10.113, 4.926, 16.345], ["Al", 1.446, 4.926, 16.345], ["Al", 5.779, 0.199, 17.153], ["Sc", 2.883, 0.191, 17.169], ["Sc", 8.675, 0.191, 17.169], ["Al", 0.0, 0.184, 17.162], ["Al", 4.329, 2.564, 18.011], ["Al", 7.229, 2.564, 18.011], ["Al", 10.108, 2.552, 18.032], ["Al", 1.45, 2.552, 18.032], ["Sc", 5.779, 4.924, 18.809], ["Al", 8.663, 4.922, 18.841], ["Al", 2.895, 4.922, 18.841], ["Sc", 0.0, 4.918, 18.836], ["Al", 10.111, 0.191, 19.685], ["Al", 7.222, 0.194, 19.676], ["Al", 4.336, 0.194, 19.676], ["Al", 1.448, 0.191, 19.685], ["Al", 0.0, 2.556, 20.528], ["Al", 5.779, 2.562, 20.517], ["Sc", 2.891, 2.555, 20.51], ["Sc", 8.667, 2.555, 20.51], ["Al", 1.451, 4.92, 21.352], ["Al", 10.107, 4.92, 21.352], ["Al", 7.227, 4.922, 21.346], ["Al", 4.331, 4.922, 21.346], ["Al", 2.891, 0.198, 22.187], ["Al", 8.668, 0.198, 22.187], ["Sc", 5.779, 0.201, 22.18], ["Sc", 0.0, 0.197, 22.182]], "upper_crystal": {"fills_the_heights_above_A": 22.61, "vectors_A": [[-5.7793, 0.0, 0.0], [0.0, -7.0782, 0.0], [2.8897, -2.3594, 1.6684]], "atoms_A": [["Sc", 0.0, 4.925, 18.856], ["Al", 1.445, 4.925, 21.358], ["Al", -1.445, 4.925, 21.358], ["Al", 0.0, 2.566, 20.524]]}}, "run_times": ["r²SCAN relaxation between two leads, in our DFT code (156 atoms): 12 s on one H200.", "r²SCAN relaxation of a bicrystal and its third vector, in our DFT code, 4 runs (120 to 240 atoms): 41 to 144 s each on 32 vCPUs (AMD EPYC, AMD EPYC 9755, Intel Xeon).", "r²SCAN relaxation between two leads, in our DFT code, 2 runs (156 to 312 atoms): 125 to 179 s each on 32 vCPUs (AMD EPYC, Intel Xeon).", "r²SCAN transmission in our DFT code (472 atoms): 404 s on one H100.", "PBEsol transmission in our DFT code (472 atoms): 368 s on one H100.", "LAK transmission in our DFT code (472 atoms): 3,702 s on one H100.", "r²SCAN transmission in our DFT code, 2 runs (236 atoms): 1,796 to 3,123 s each on 32 vCPUs (AMD EPYC 9755, Intel Xeon).", "PBEsol transmission in our DFT code, 2 runs (236 atoms): 1,806 to 2,206 s each on 32 vCPUs (AMD EPYC, Intel Xeon).", "LAK transmission in our DFT code, 2 runs (236 atoms): 2,764 to 7,118 s each on 32 vCPUs (AMD EPYC, Intel Xeon)."]}